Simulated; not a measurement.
{"formula": "Ba3Te2O9", "space_group": "P6_3/mmc", "property": "point defect", "of": {"defect": "N on O's site", "site": ["O", "6h", 0.8572, 0.7144, 0.25]}, "method": {"name": "HSE06 supercell at one k-point, with the atoms held where r²SCAN left them after a search in PBEsol, and corrected for its size", "program": "VASP 6.6.1, with our DFT code for the band gap and the permittivities, and pydefect 0.10.1 for the correction", "known_error": "Only two deep acceptors' levels were checked, which were 0.06 and 0.13 eV deeper than measured."}, "notes": ["VASP then ran HSE06 on three of the defect's structures and on the perfect cell, with the atoms held. Those are the states that were stable in r²SCAN or might become so, and the hybrid hasn't tested any other charge. The valence-band top is the perfect cell's highest level, moved by r²SCAN's step from its k-point to the true top, and the gap of 4.5 eV is HSE06's by our DFT code. These values leave out spin–orbit coupling, which hardly changes the ground state's gap.", "Only the nearest neighbours are listed, so longer bonds may be left out.", "The remaining notes are on the crystal's structure and ground state.", "The gap in r²SCAN is typically 20 to 30% too narrow, by our tests."], "caution": "Some of these results are doubtful; see the notes after them.", "structure": {"cell": {"a": 5.88, "c": 14.359}, "sites": [["Ba", "2c", "1/3", "2/3", 0.25], ["Ba", "4f", "1/3", "2/3", 0.5608], ["Te", "4e", 0, 0, 0.1495], ["O", "6h", 0.8572, 0.7144, 0.25], ["O", "12k", 0.1634, 0.3268, 0.0911]], "relaxed_in": "r²SCAN", "starting_structure": "a measured one from the Crystallography Open Database"}, "values": {"host_band_gap_eV": 4.49, "stable_charges": [1, 0, -1], "transition_levels": [{"charges": "+1/0", "above_valence_band_eV": 1.02, "below_conduction_band_eV": 3.47}, {"charges": "0/-1", "above_valence_band_eV": 2.19, "below_conduction_band_eV": 2.3}]}, "ground_state": {"method": "r²SCAN", "program": "our DFT code", "energy_above_hull_meV_per_atom": 0, "magnetic_order": "none"}, "notes_on_the_results": {"notes": ["Charges from +1 to −1 were calculated, in a supercell of 84 atoms whose images lie 10.2 Å apart. There, at one mean-value k-point, away from Γ, VASP relaxed eight defect structures with PBEsol, and then, with r²SCAN, the best at each charge that the defect held. A relaxation stops, often at its first step in the second functional, once it is predicted to gain under 4 meV more in the first or 8 meV in the second, and that gain is counted. One that runs out of steps may have up to 50 meV left. The size correction (after Kumagai and Oba) uses a static permittivity of 15.2 to 17.3 by axis. Of two sites it is on the one that is lowest at a charge of −1, by 0.59 eV in PBEsol. Its other charges were started only there, and on another site its levels may differ.", "As the Fermi level rises through the gap, the defect's charge goes from +1 to 0, then −1. (+1/0) lies 1.02 eV above the valence-band top and 3.47 eV below the conduction-band bottom. (0/−1) lies 2.19 eV above the valence-band top and 2.30 eV below the conduction-band bottom.", "Counting from the valence-band top, the study from r²SCAN's energies, in the same gap, has (+1/0) at 0.78 eV; (0/−1) at 2.30 eV.", "At a charge of −1, it has 2 Te at 2.02 Å and 2 Ba at 2.91 Å, where O had 2 Te at 2.05 Å and 2 Ba at 2.95 Å. At a charge of 0, with one unpaired electron and 78% of the atoms' spin on one N, it has 2 Te at 2.10 Å, 2 O at 2.55 Å and 2 Ba at 3.00 Å, where O had 2 Te at 2.05 Å, 2 O at 2.52 Å and 2 Ba at 2.95 Å. At a charge of +1, it has 1 O at 1.64 Å, 2 Te at 2.03 Å and 1 Ba at 2.67 Å, where O had 2 Te at 2.05 Å and 2 Ba at 2.95 Å (of which 1 Ba is now 3.65 Å away), and lies 0.7 Å off the site.", "HSE06 often makes so wide a gap too narrow, by a few tenths of an eV or, in the widest, by over 2 eV, so levels may lie further from one edge or both than is given, and one just inside the true gap may be missed."]}, "run_times": {"this_property": ["Our DFT code, HSE06 single point with band energies (28 atoms, 32 k-points, bands at 1 k-point): 1.8 min on 16 vCPUs (AMD EPYC).", "Our DFT code, r²SCAN single point with band energies (28 atoms, 50 k-points, bands at 4 k-points): 19 s on 4 vCPUs (AMD EPYC).", "Our DFT code, r²SCAN DFPT Γ-point phonons, permittivity and Born charges with their ground state (28 atoms, 32 k-points, further k-points of its own for the field's response): 91 s on 16 vCPUs (AMD EPYC).", "pydefect, finite-size charge corrections, 9 runs: 2 to 3 s each on 4 vCPUs, summing to 19 s.", "Its runs, timed or not, include those on the perfect crystal, and the semilocal search for the defect's structures."]}}